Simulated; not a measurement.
{"reaction": "[Cu(C₄H₄O₆)(H₂O)₃] + e⁻ ⇌ [Cu(C₄H₄O₆)(H₂O)₂]⁻ + H₂O", "what": "Reduction of Cu(II) with 1 × L-tartrate, at a net charge of 0, to Cu(I), with no proton", "ligand": {"name": "L-tartrate", "as_a_neutral_molecule": "C₄H₆O₆", "SMILES_without_its_movable_protons,_and_with_its_donors_numbered": "[O-:2]C(=[O:3])[C@H]([O-:1])[C@@H]([O-:6])C([O-:4])=[O:5]"}, "about": "An equilibrium in water at 25 °C and infinite dilution, of the sort that decides what wet etches, cleans and polishes dissolve and keep in solution. A complex here has one central atom, and is given in its lowest form found, with whatever number of bound waters that has. Ions and ligands are crossed to fill series, so many of these species would really precipitate, polymerise or react further, or form too slowly to be seen, and none of that is considered.", "series": ["Reduction of M(II) with 1 × L-tartrate, at a net charge of 0, to M(I), with no proton", "Reduction of Cu(II) with 1 × L, at a net charge of 0, to Cu(I), with no proton", "Reduction of Cu(II) with n × L-tartrate, at a net charge of +2 − 2n, to Cu(I), with no proton", "Reduction of Cu(II) with 1 × L-tartrate, at a net charge of q, to Cu(I), with no proton"], "method": {"solvent": "There are two models of the water, both inside a continuum. The fuller one gives each solute 12 explicit outer waters, beyond any that are bound to its centre. The other has no outer waters. The continuum has no hydrogen bonds, and hydrates small or highly charged ions too weakly, so without outer waters a reaction that neutralises charge is often too favourable by many powers of ten.", "structures": "The learned potential OrbMol-v2, with a cheap continuum and corrections from DFT, searched the number of bound waters, the donors, the protons' places, the shape and the conformation. The lowest forms were then relaxed in B3LYP-D4 by PySCF, in C-PCM water with SMD's radii, with def2-SVP on H to F, def2-TZVP on heavier atoms (less the main groups' f functions), and diffuse functions on N, chalcogens and halogens. They were ranked by their free energy in ωB97M-V, the main method, less 8 kJ/mol for each bound water, which is our estimate of its gain from outer waters. The lowest was given outer waters, as were any close second and any likely form with one or two more bound waters, which may last only among outer ones. The lowest of those was then taken, by that method and the potential's vibrations, or by DFT's own where those were in doubt. It's used in every method. The model with no outer waters uses the form from which that cluster was begun, which needn't be its own lowest. Except under its clusters, a species is described below as it is with no outer waters.", "outer_waters": "The learned potential searched about 250 arrangements of the outer waters on that form, and B3LYP-D4 relaxed the whole of the likeliest cluster in which the solute keeps its protons and ligands. Its vibrations are from one-sided differences of DFT's forces, less the potential's estimate of their anharmonic error. A solute X has the chemical potential of X(H₂O)₁₂, less that of (H₂O)₁₂ at a twelfth of the liquid's concentration. One minimum so stands for the liquid's many arrangements. Bound waters may come off as it relaxes, which leaves more than 12 outer ones, and those further ones are subtracted at water's own chemical potential. The solute's conformation isn't searched again among the waters, so it may keep an inner hydrogen bond that they would really open. A free ligand, or an ion with only water's ligands, usually has the mean of two or three independent searches. Any CCSD(T) value with outer waters is ωB97M-V's, plus what CCSD(T) changes in the reaction without them, in which each proton is for this counted as H₃O⁺ less H₂O. There is none if a species has another form among the waters.", "free_energies": "All methods share the terms for nuclear motion: a rigid rotor with B3LYP-D4's unscaled harmonic vibrations, from differences of its forces, with Grimme's free-rotor entropy for modes under about 100 cm⁻¹. Small imaginary wavenumbers, which waters' nearly free turns often give, count as real. The terms include the spin's multiplicity and the symmetry number, which for a complex and its clusters is that of its donors on the nearest ideal polyhedron, halved if it's chiral and its ligand isn't. A linear complex has the whole molecule's, if that is larger. Other forms, conformers and orbital degeneracy aren't counted. Solutes are at 1 mol/L, and water is the pure liquid.", "energies": "Final energies are single points by PySCF, in the def2-TZVPD basis with density fitting, in SMD's continuum of water at 25 °C, with SMD18's radii for Br and I and at least 2 Å for each metal. Elements past Kr have def2's scalar-relativistic core potentials, and there is no other relativity, no spin–orbit coupling and no counterpoise correction. The second continuum is C-PCM, with 1.2 times the van der Waals radii (1.32 Å for H, and at least 2.4 Å for metals) and no surface tensions. The values in a vacuum are on the same structures. There most ions with two or more negative charges don't bind their last electrons, which only the basis holds in. Open shells are unrestricted. Several fillings of the centre's open shell were tried where its levels lie close.", "water": "With outer waters, a water molecule's chemical potential is the step from (H₂O)₁₂ to (H₂O)₁₃, by the means of about 16 searches of each. Without them, it's that of one molecule in the continuum, at 55.34 mol/L.", "protons": "With outer waters, the proton's chemical potential is calculated, as the step from (H₂O)₁₂ to H⁺(H₂O)₁₂. Without them it isn't calculated: its hydration free energy is −1112.5 kJ/mol, which Tissandier and colleagues derived from measurements (as given by Kelly, Cramer and Truhlar, J. Phys. Chem. B 111, 408).", "electrons": "The electron is at the standard hydrogen electrode, with H₂ gas at 1 bar calculated in the same method.", "properties": "Charges, spins and Wiberg's bond orders are of ωB97M-V's orbitals in SMD, in intrinsic atomic orbitals that are built on the free atoms' Hartree–Fock orbitals. The frontier levels are that calculation's too, where the lowest empty one is often a diffuse state, and the dipole is about the centre of mass.", "tests": "Of 464 species that were searched again with twice the starts, 13 came out over 14 kJ/mol lower with outer waters, which is 2.5 powers of ten in a constant, and 13 as much higher. The largest fall was 25 kJ/mol. Of 925 searches of outer waters on ions that had several, 1 ended over 25 kJ/mol above their middle one, or the lower of two. Such a stray is left out, but wouldn't be noticed in a complex with a ligand, which nearly always has only one. In 189 reactions with no outer waters, ωB97M-V/def2-QZVPPD was 2.9 kJ/mol from the main method on average (4.2% of their free energies' mean size). In 189 reactions with no outer waters, ωB97M-V by Psi4 was 0.9 kJ/mol from the main method on average (1.3% of their free energies' mean size).", "runs": "The runs below include those on rival forms, whose warnings needn't apply to the forms that are used."}, "results": [{"model": "with 12 outer waters", "equation": "[Cu(C₄H₄O₆)(H₂O)₃] + e⁻ ⇌ [Cu(C₄H₄O₆)(H₂O)₂]⁻ + H₂O", "known_error": "Against 76 potentials that were measured, or follow from measured constants, ωB97M-V's values with 12 outer waters were 0.20 V off on average (34% of their mean size), with a mean error of +0.12. The other methods' average misses were: PBE0-D3(BJ) 0.19, r²SCAN-D4 0.31, CCSD(T) 0.08 (on 12). Between like-charged cases that differ only in the ion or the ligand, the 104 changes were off by 35% of their measured mean size, and 96% of the 83 of 0.2 V or more had the right sign. Within one oxidation state, the 46 changes were off by 14% of their measured mean size, and 100% of the 35 of 0.2 V or more had the right sign. The check of ωB97M-V, whose marks were 0.3 V, 50% and 85%, was passed. For the 5 with this case's charges, the mean error was +0.05, with a standard deviation of 0.33. For the 12 with this ion, the mean error was −0.09, with a standard deviation of 0.09. Too few have this ligand to give an error for those.", "scatter": "Independent searches of one solute's outer waters scatter by about 6 kJ/mol, which here is a standard deviation of about 0.08 in the value.", "standard potential against the hydrogen electrode, in V": {"ωB97M-V": -0.2, "PBE0-D3(BJ)": -0.06, "r²SCAN-D4": -0.36}, "agreement": "The 3 methods agree in sign, and span 0.30, or 150% of ωB97M-V's value. They share the structures and the model of the water, whose errors aren't in that spread."}, {"model": "with no outer waters", "equation": "[Cu(C₄H₄O₆)(H₂O)₃] + e⁻ ⇌ [Cu(C₄H₄O₆)(H₂O)₂]⁻ + H₂O", "known_error": "Against 76 potentials that were measured, or follow from measured constants, ωB97M-V's values with no outer waters were 0.47 V off on average (83% of their mean size), with a mean error of +0.43. The other methods' average misses were: PBE0-D3(BJ) 0.36, r²SCAN-D4 0.27, LC-ωPBE-D3(BJ) 0.44, CCSD(T) 0.29 (on 12). Between like-charged cases that differ only in the ion or the ligand, the 104 changes were off by 29% of their measured mean size, and 99% of the 83 of 0.2 V or more had the right sign. Within one oxidation state, the 46 changes were off by 18% of their measured mean size, and 100% of the 35 of 0.2 V or more had the right sign. The check of ωB97M-V, whose marks were 0.3 V, 50% and 85%, was missed. For the 5 with this case's charges, the mean error was +0.32, with a standard deviation of 0.23. For the 12 with this ion, the mean error was +0.38, with a standard deviation of 0.18. Too few have this ligand to give an error for those.", "standard potential against the hydrogen electrode, in V": {"ωB97M-V": 0.19, "PBE0-D3(BJ)": 0.03, "r²SCAN-D4": -0.18, "LC-ωPBE-D3(BJ)": 0.22}, "agreement": "The 4 methods differ in sign, and span 0.40, or 211% of ωB97M-V's value. They share the structures and the model of the water, whose errors aren't in that spread.", "in_another_continuum": {"ωB97M-V in C-PCM": 0.19}}], "free_energy's_parts_kJ_per_mol, with H₂ as the reductant": {"ωB97M-V energy in a vacuum": 1229.2, "ωB97M-V SMD solvation": -95.7, "the protons' cited hydration": -1112.5, "B3LYP-D4 nuclear motion, with spin and symmetry": -39.4, "total with no outer waters": -18.5, "ωB97M-V change to the model with outer waters": 37.4, "total with 12 outer waters": 18.9}, "species": [{"species": "[Cu(C₄H₄O₆)(H₂O)₃]", "spin": "doublet", "spins_tried": ["doublet"], "ωB97M-V_⟨S²⟩": 0.752, "coordination_number": 6, "shape": "octahedral", "opposite_each_other": ["H₂O and alcohol OH of C₄H₄O₆", "H₂O and carboxyl O of C₄H₄O₆", "H₂O and carboxyl O of C₄H₄O₆"], "bonds_to_the_centre": [{"donor": "carboxyl O of C₄H₄O₆", "B3LYP-D4_lengths_Å": [1.973, 1.976], "ωB97M-V_bond_orders": [0.24, 0.22]}, {"donor": "alcohol OH of C₄H₄O₆", "B3LYP-D4_lengths_Å": [2.377], "ωB97M-V_bond_orders": [0.05]}, {"donor": "H₂O", "B3LYP-D4_lengths_Å": [2.042, 2.049, 2.336], "ωB97M-V_bond_orders": [0.16, 0.16, 0.07]}], "ωB97M-V_charges_e": {"Cu": 1.43, "C₄H₄O₆": -1.65, "H₂O, on average": 0.08}, "ωB97M-V_spin_on_the_centre": 0.77, "the_ligands'_movable_protons_are_on": {"alcohol O, bound to the centre": 1, "alcohol O": 1}, "most_positive_proton": {"on": "O", "ωB97M-V_charge_e": 0.439, "B3LYP-D4_bond_length_Å": 0.972}, "ωB97M-V_levels_eV": {"highest filled": -9.766, "lowest empty": -0.571}, "ωB97M-V_dipole_D": 22.55, "ωB97M-V_SMD_solvation_energy_kJ_per_mol": -261.7, "B3LYP-D4_zero_point_energy_kJ_per_mol": 433.5, "symmetry_number": 1, "searched": {"relaxations by the learned potential": 792, "constitutions ranked by DFT": 96, "forms that DFT began to relax": 11}, "other_forms": [{"form": "[Cu(C₄H₄O₆)(H₂O)₄]", "spin": "doublet", "shape": "square pyramidal", "donors": {"carboxyl O of C₄H₄O₆": 1, "H₂O": 4}, "the_ligands'_movable_protons_are_on": {"alcohol O": 2}, "free_energy_above_it_with_no_outer_waters_kJ_per_mol": {"ωB97M-V": 18.2, "PBE0-D3(BJ)": 12.6, "r²SCAN-D4": 11.2, "LC-ωPBE-D3(BJ)": 21.3}}, {"form": "[Cu(C₄H₄O₆)(H₂O)₂]", "spin": "doublet", "shape": "square pyramidal", "donors": {"carboxyl O of C₄H₄O₆": 2, "alcohol OH of C₄H₄O₆": 1, "H₂O": 2}, "the_ligands'_movable_protons_are_on": {"alcohol O, bound to the centre": 1, "alcohol O": 1}, "free_energy_above_it_with_no_outer_waters_kJ_per_mol": {"ωB97M-V": 4.5, "PBE0-D3(BJ)": 1.0, "r²SCAN-D4": 2.8, "LC-ωPBE-D3(BJ)": -1.5}}], "B3LYP-D4_harmonic_wavenumbers_cm⁻¹": "22 48 58 69 77 87 94 103 124 148 151 168 177 185 190 221 230 286 296 299 345 363 369 379 386 411 445 449 488 501 512 556 622 632 646 735 772 860 874 964 1041 1081 1119 1201 1224 1314 1320 1342 1382 1412 1446 1577 1580 1584 1625 1653 3003 3101 3649 3738 3741 3766 3770 3811 3813 3844", "B3LYP-D4_atoms_Å": "Cu 0.000 0.000 0.000; O 0.646 1.041 1.547; C 1.841 0.824 1.968; O 2.310 1.312 3.004; C 2.706 -0.134 1.124; O 2.362 -0.070 -0.256; C 2.539 -1.603 1.564; O 3.296 -1.827 2.732; C 1.091 -2.100 1.768; O 0.906 -2.915 2.687; O 0.175 -1.717 0.962; H 3.762 0.132 1.271; H 2.933 -2.208 0.723; O -0.271 1.727 -1.070; O -2.220 0.178 0.704; O -0.479 -1.013 -1.708; H 2.664 0.776 -0.622; H 2.791 -2.481 3.254; H 0.174 1.724 -1.934; H 0.093 2.492 -0.595; H -2.573 -0.691 0.953; H -2.828 0.502 0.021; H -0.559 -1.969 -1.547; H -1.326 -0.745 -2.102", "forms_compared_with_outer_waters": {"about": "Each is from its own search, and as DFT left it. Their free energies are by ωB97M-V and the learned potential's vibrations, and are unsure by about 10 kJ/mol. ", "forms": [{"form": "[Cu(C₄H₄O₆)(H₂O)₃]", "spin": "doublet", "shape": "octahedral", "donors": {"carboxyl O of C₄H₄O₆": 2, "alcohol OH of C₄H₄O₆": 1, "H₂O": 3}, "the_ligands'_movable_protons_are_on": {"alcohol O, bound to the centre": 1, "alcohol O": 1}, "free_energy_kJ_per_mol": 0}, {"form": "[Cu(C₄H₄O₆)(H₂O)₄]", "spin": "doublet", "shape": "square pyramidal", "donors": {"carboxyl O of C₄H₄O₆": 1, "H₂O": 4}, "the_ligands'_movable_protons_are_on": {"alcohol O": 2}, "free_energy_kJ_per_mol": 17}, {"form": "[Cu(C₄H₄O₆)(H₂O)₅]", "spin": "doublet", "shape": "octahedral", "donors": {"carboxyl O of C₄H₄O₆": 1, "H₂O": 5}, "the_ligands'_movable_protons_are_on": {"alcohol O": 2}, "free_energy_kJ_per_mol": 22}]}, "its_clusters_with_outer_waters": [{"hydrogen_bonds_given_to_the_outer_waters": 7, "hydrogen_bonds_taken_from_them": 5, "ωB97M-V_charge_on_them_e": 0.22, "B3LYP-D4_bonds_to_the_centre_Å": {"carboxyl O of C₄H₄O₆": [1.964, 2.004], "alcohol OH of C₄H₄O₆": [2.478], "H₂O": [2.008, 2.028, 2.363]}, "ωB97M-V_chemical_potential_less_that_with_no_outer_waters_kJ_per_mol": -44.6}], "the_first_cluster's_B3LYP-D4_atoms_Å": "Cu 0.000 0.000 0.000; O 0.521 1.047 1.628; C 1.738 1.145 1.993; O 2.101 1.786 3.001; C 2.770 0.396 1.138; O 2.421 0.476 -0.231; C 2.868 -1.092 1.535; O 3.633 -1.200 2.717; C 1.545 -1.870 1.685; O 1.514 -2.760 2.562; O 0.580 -1.652 0.889; H 3.761 0.838 1.320; H 3.386 -1.585 0.689; O -0.316 1.577 -1.203; O -2.158 0.198 0.942; O -0.681 -1.181 -1.502; H 2.424 1.441 -0.465; H 3.284 -1.974 3.196; H -1.129 1.446 -1.747; H -0.389 2.452 -0.739; H -2.386 -0.528 1.573; H -2.950 0.344 0.381; H -1.092 -2.005 -1.119; H -1.394 -0.713 -1.993; O -0.648 -0.080 3.991; H -0.315 0.246 3.130; H -0.797 0.741 4.490; O -0.215 2.826 4.187; H -0.035 3.675 4.616; H 0.646 2.530 3.802; O -1.984 2.747 2.047; H -1.420 2.790 2.855; H -1.978 1.804 1.753; O -4.297 1.050 -0.617; H -4.357 1.951 -0.205; H -5.187 0.669 -0.579; O 2.422 3.194 -0.418; H 2.974 3.434 0.362; H 1.516 3.466 -0.169; O -0.994 -3.886 2.167; H -0.076 -3.568 2.356; H -1.080 -4.748 2.601; O -4.186 3.495 0.582; H -4.962 3.731 1.113; H -3.463 3.337 1.233; O 3.898 3.674 1.916; H 3.360 3.054 2.454; H 3.745 4.546 2.310; O -2.465 0.638 -2.552; H -3.240 0.800 -1.959; H -2.750 0.847 -3.453; O -2.585 -1.692 2.888; H -1.961 -1.155 3.431; H -2.078 -2.504 2.665; O -1.826 -3.375 -0.437; H -1.498 -3.607 0.465; H -1.691 -4.173 -0.969; O -0.317 3.845 0.209; H -0.733 4.627 -0.183; H -0.941 3.524 0.915"}, {"species": "[Cu(C₄H₄O₆)(H₂O)₂]⁻", "spin": "singlet", "coordination_number": 4, "shape": "irregular, and nearest to seesaw", "opposite_each_other": ["H₂O and H₂O"], "bonds_to_the_centre": [{"donor": "alcohol OH of C₄H₄O₆", "B3LYP-D4_lengths_Å": [2.404, 2.54], "ωB97M-V_bond_orders": [0.05, 0.04]}, {"donor": "H₂O", "B3LYP-D4_lengths_Å": [1.968, 1.968], "ωB97M-V_bond_orders": [0.19, 0.19]}], "ωB97M-V_charges_e": {"Cu": 0.73, "C₄H₄O₆": -1.73, "H₂O, on average": 0.0}, "the_ligands'_movable_protons_are_on": {"alcohol O, bound to the centre": 2}, "most_positive_proton": {"on": "O", "ωB97M-V_charge_e": 0.427, "B3LYP-D4_bond_length_Å": 0.97}, "ωB97M-V_levels_eV": {"highest filled": -8.481, "lowest empty": 0.658}, "ωB97M-V_dipole_D": 15.29, "ωB97M-V_SMD_solvation_energy_kJ_per_mol": -326.7, "B3LYP-D4_zero_point_energy_kJ_per_mol": 370.3, "symmetry_number": 2, "searched": {"relaxations by the learned potential": 792, "constitutions ranked by DFT": 88, "forms that DFT began to relax": 20}, "other_forms": [{"form": "[Cu(C₄H₄O₆)(H₂O)₂]⁻", "spin": "singlet", "shape": "seesaw", "donors": {"carboxyl O of C₄H₄O₆": 1, "alcohol OH of C₄H₄O₆": 1, "H₂O": 2}, "the_ligands'_movable_protons_are_on": {"alcohol O, bound to the centre": 1, "alcohol O": 1}, "free_energy_above_it_with_no_outer_waters_kJ_per_mol": {"ωB97M-V": -2.3, "PBE0-D3(BJ)": -3.4, "r²SCAN-D4": -3.6, "LC-ωPBE-D3(BJ)": -2.6}}, {"form": "[Cu(C₄H₄O₆)(H₂O)]⁻", "spin": "singlet", "shape": "T-shaped", "donors": {"alcohol OH of C₄H₄O₆": 1, "carboxyl O of C₄H₄O₆": 1, "H₂O": 1}, "the_ligands'_movable_protons_are_on": {"alcohol O": 1, "alcohol O, bound to the centre": 1}, "free_energy_above_it_with_no_outer_waters_kJ_per_mol": {"ωB97M-V": -7.5, "PBE0-D3(BJ)": -6.6, "r²SCAN-D4": -2.3, "LC-ωPBE-D3(BJ)": -11.7}}], "B3LYP-D4_harmonic_wavenumbers_cm⁻¹": "34 44 53 79 101 104 130 136 153 189 202 228 262 292 322 346 366 383 425 436 454 492 533 609 617 628 635 687 800 841 910 912 983 992 1001 1078 1113 1204 1233 1288 1326 1350 1394 1407 1428 1581 1585 1608 1638 2982 3056 3065 3091 3734 3771 3801 3802", "B3LYP-D4_atoms_Å": "Cu 0.000 0.000 0.000; O 1.872 2.328 1.947; C 0.927 3.165 1.837; O 1.058 4.407 1.781; C -0.526 2.627 1.812; O -0.610 1.216 1.982; C -1.234 2.990 0.506; O -0.512 2.420 -0.579; C -2.721 2.558 0.521; O -3.446 3.057 1.407; O -3.105 1.760 -0.388; H -1.058 3.140 2.630; H -1.234 4.090 0.427; O 1.875 0.098 0.590; O -1.779 -0.502 -0.678; H 0.017 0.946 2.670; H -1.147 2.248 -1.294; H 2.527 0.186 -0.122; H 1.923 0.950 1.129; H -2.326 0.339 -0.650; H -1.797 -0.813 -1.596", "forms_compared_with_outer_waters": {"about": "Each is from its own search, and as DFT left it. Their free energies are by ωB97M-V and the learned potential's vibrations, and are unsure by about 10 kJ/mol. ", "forms": [{"form": "[Cu(C₄H₄O₆)(H₂O)₂]⁻", "spin": "singlet", "shape": "seesaw", "donors": {"alcohol OH of C₄H₄O₆": 2, "H₂O": 2}, "the_ligands'_movable_protons_are_on": {"alcohol O, bound to the centre": 2}, "free_energy_kJ_per_mol": 0}, {"form": "[Cu(C₄H₄O₆)(H₂O)₂]⁻", "spin": "singlet", "shape": "trigonal planar", "donors": {"carboxyl O of C₄H₄O₆": 1, "H₂O": 2}, "the_ligands'_movable_protons_are_on": {"alcohol O": 2}, "free_energy_kJ_per_mol": 3}]}, "its_clusters_with_outer_waters": [{"hydrogen_bonds_given_to_the_outer_waters": 4, "hydrogen_bonds_taken_from_them": 8, "ωB97M-V_charge_on_them_e": -0.22, "B3LYP-D4_bonds_to_the_centre_Å": {"alcohol OH of C₄H₄O₆": [2.395, 2.509], "H₂O": [1.962, 1.969]}, "ωB97M-V_chemical_potential_less_that_with_no_outer_waters_kJ_per_mol": -23.3}], "the_first_cluster's_B3LYP-D4_atoms_Å": "Cu 0.000 0.000 0.000; O 1.632 2.090 2.366; C 0.681 2.918 2.332; O 0.812 4.152 2.553; C -0.742 2.422 2.013; O -0.865 1.017 1.988; C -1.201 2.966 0.654; O -0.318 2.466 -0.339; C -2.688 2.608 0.415; O -3.499 3.025 1.272; O -2.998 1.947 -0.625; H -1.399 2.863 2.781; H -1.154 4.067 0.693; O 1.791 -0.015 0.820; O -1.613 -0.332 -1.067; H -0.525 0.614 2.832; H -0.659 2.674 -1.239; H 2.506 0.229 0.170; H 1.736 0.764 1.450; H -2.115 0.520 -0.995; H -2.229 -1.009 -0.679; O -5.835 1.762 1.900; H -6.574 2.370 1.749; H -5.024 2.275 1.652; O -5.143 0.230 -0.339; H -5.558 0.614 0.466; H -4.419 0.874 -0.525; O 3.554 0.936 -0.954; H 3.179 1.857 -0.910; H 4.464 1.013 -0.630; O -1.546 2.902 -2.786; H -1.299 2.205 -3.413; H -2.264 2.512 -2.242; O 0.044 -0.261 4.172; H 0.616 0.291 4.755; H 0.654 -0.905 3.744; O 1.596 1.324 5.848; H 2.005 0.824 6.570; H 2.351 1.724 5.350; O -1.263 5.929 2.799; H -0.530 5.272 2.707; H -0.889 6.641 3.336; O -3.509 -1.909 0.039; H -4.196 -1.196 -0.058; H -3.820 -2.640 -0.515; O 1.688 -2.002 2.727; H 1.849 -1.366 1.992; H 2.558 -2.156 3.124; O 3.514 2.509 4.241; H 4.270 1.935 4.048; H 2.908 2.408 3.462; O 2.322 3.345 -0.797; H 2.651 3.884 -0.042; H 1.407 3.086 -0.549; O 3.160 4.901 1.386; H 3.895 4.472 1.849; H 2.360 4.676 1.925"}], "run_times": ["a search by a learned potential (OrbMol-v2, with a cheap continuum), with single points by B3LYP-D4 in C-PCM water in PySCF, 2 runs (21 to 30 atoms): 286 to 758 s each on 16 vCPUs (AMD EPYC, Intel Xeon).", "relaxation of the likeliest forms by B3LYP-D4 in C-PCM water, in PySCF, 2 runs (24 to 30 atoms): 800 to 1,925 s each on 16 vCPUs (AMD EPYC, Intel Xeon).", "a search by a learned potential (OrbMol-v2, with a cheap continuum), with single points and forces by B3LYP-D4 in C-PCM water in PySCF, 4 runs (24 to 30 atoms): 390 to 1,152 s each on 16 vCPUs (AMD EPYC).", "a search by a learned potential (OrbMol-v2, with a cheap continuum), with single points by B3LYP-D4 in C-PCM water in PySCF (3 atoms): 18 s on 8 vCPUs (AMD EPYC).", "relaxation of the likeliest forms by B3LYP-D4 in C-PCM water, in PySCF (3 atoms): 17 s on 4 vCPUs (AMD EPYC).", "vibrations by B3LYP-D4 in C-PCM water, in PySCF, 2 runs (2 to 3 atoms): 5 to 7 s each on 4 vCPUs (AMD EPYC).", "def2-TZVPD single points in PySCF, in four functionals in SMD water, and in ωB97M-V also in C-PCM and a vacuum, 12 runs (2 to 21 atoms): 5 to 1,540 s each on 4 vCPUs (AMD EPYC, Intel Xeon).", "def2-TZVPD single points in PySCF, in four functionals in SMD water, and in ωB97M-V also in C-PCM and a vacuum, 7 runs (24 to 30 atoms): 774 to 1,548 s each on 8 vCPUs (AMD EPYC, Intel Xeon).", "vibrations by B3LYP-D4 in C-PCM water, in PySCF, 5 runs (18 to 24 atoms): 327 to 1,410 s each on 16 vCPUs (AMD EPYC, Intel Xeon).", "vibrations by B3LYP-D4 in C-PCM water, in PySCF (27 atoms): 827 s on 32 vCPUs (AMD EPYC).", "a search for forms with more bound waters by a learned potential (OrbMol-v2, with a cheap continuum), with single points by B3LYP-D4 in C-PCM water in PySCF (30 atoms): 118 s on 16 vCPUs (AMD EPYC).", "a search of outer waters by a learned potential (OrbMol-v2, with a cheap continuum), 5 runs (57 to 66 atoms): 1,069 to 1,785 s each on 32 vCPUs (AMD EPYC).", "relaxation with outer waters by B3LYP-D4 in C-PCM water, in PySCF, 3 runs (60 to 66 atoms): 1,299 to 2,063 s each on 32 vCPUs (AMD EPYC).", "def2-TZVPD single points in PySCF, in three functionals in SMD water, 5 runs (57 to 66 atoms): 814 to 2,353 s each on 32 vCPUs (AMD EPYC).", "vibrations with outer waters by B3LYP-D4 in C-PCM water, in PySCF, 8 runs (57 to 60 atoms): 1,622 to 2,777 s each on 32 vCPUs (AMD EPYC, Intel Xeon).", "relaxation of the likeliest forms by B3LYP-D4 in C-PCM water, in PySCF, 3 runs (18 to 24 atoms): 548 to 633 s each on 8 vCPUs (AMD EPYC).", "relaxation with outer waters by B3LYP-D4 in C-PCM water, in PySCF, 2 runs (57 atoms): 1,071 to 1,166 s each on 16 vCPUs (AMD EPYC).", "relaxation by B3LYP-D4 in C-PCM water, in PySCF (2 atoms): 17 s on 4 vCPUs (AMD EPYC)."]}